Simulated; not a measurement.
{"formula": "K3SiS3", "space_group": "C2/m", "property": "band gap", "method": {"name": "HSE06, without phonons or spin–orbit coupling, but for the values that name the coupling", "program": "dft", "known_error": "In our tests on crystals other than halides to which it gave 4 to 6 eV, HSE06 missed 14 measured band gaps by 0.4 eV on average, nearly always too narrow, and 28 edges of absorption by as much, either way."}, "notes": ["HSE06's band edges were sought on its k-mesh, at points where the ground state's bands lie at or near their edges, and where its own levels pointed to a narrower gap. So a place that symmetry doesn't fix is usually taken from those bands, and is only rough.", "Coordinates of k are in the reciprocal axes of the conventional cell."], "values": {"band_gap_eV": 4.01, "gap_type": "indirect", "valence_top_at": "zone-boundary point k = (0, 0, 0.5)", "conduction_bottom_at": "Γ", "least_direct_gap_eV": 4.23, "least_direct_gap_at": "near k = (0.16, 0, 0.31)", "band_gap_with_spin_orbit_eV": 4.01}, "structure": {"cell": {"a": 8.571, "b": 12.187, "c": 8.022, "beta": 116.28}, "sites": [["K", "4e", 0.25, 0.25, 0], ["K", "4h", 0, 0.1688, 0.5], ["K", "4i", 0.2798, 0, 0.3145], ["Si", "4i", 0.3842, 0, 0.847], ["S", "4i", 0.1393, 0, 0.86], ["S", "8j", 0.0954, 0.3562, 0.2951]], "relaxed_in": "r²SCAN+rVV10", "starting_structure": "a calculated one, made by putting other elements into a structure from the Materials Project or the Crystallography Open Database and relaxing it with the learned potential PET-OMat"}, "ground_state": {"method": "r²SCAN+rVV10", "program": "dft", "energy_above_hull_meV_per_atom": 0, "band_gap_eV": 3.46, "magnetic_order": "none"}, "notes_on_the_results": {"notes": ["Spin–orbit coupling doesn't change the gap in r²SCAN on this structure, and so is taken not to change HSE06's."]}, "run_times": {"this_property": ["HSE06 single point with band energies (14 atoms, 20 k-points, bands at 7 k-points): 12 s on 16 vCPUs (AMD EPYC).", "r²SCAN single point (14 atoms, 3×3×3 k-mesh): 9 s on 4 vCPUs (Intel Xeon).", "r²SCAN single point (14 atoms, 5×5×5 k-mesh): 10 s on 16 vCPUs (Intel Xeon).", "r²SCAN single point with band energies (14 atoms, 3×3×3 k-mesh, bands at 77 k-points): 11 s on 16 vCPUs (Intel Xeon).", "r²SCAN single point with band energies, 3 runs (14 atoms, 3×3×3 k-mesh): from 12 s (bands at 10 k-points) to 24 s (bands at 31 k-points) on 4 vCPUs (Intel Xeon), summing to 58 s.", "r²SCAN+SOC single point with band energies (14 atoms, 3×3×3 k-mesh, with a search for the band edges over many further k-points): 17 s on 16 vCPUs (Intel Xeon).", "Together these used 18 vCPU-minutes.", "Of these, the runs added for a study of the band edges with spin–orbit coupling (methods run: r²SCAN, r²SCAN+SOC) used 15 vCPU-minutes.", "A calculation may also rest on runs that weren't added for it."]}}